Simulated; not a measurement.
{"formula": "CaAuScTe3", "space_group": "P2_1/m", "property": "band gap under pressure", "method": {"name": "r²SCAN+rVV10, from cells of slightly less and more volume with the shape and atoms relaxed, at 0 K", "program": "dft", "known_error": "In our tests of r²SCAN on nine mostly stiff crystals without moments, the gap's dE/d ln V was on average 1.0 eV from the measured one and its dE/dP 7 meV per GPa, though a soft crystal's error per GPa can be many times that."}, "notes": ["The remaining notes are on the crystal's structure and ground state.", "The ground state's two gaps alone don't show whether spin–orbit coupling has inverted the bands.", "Without spin–orbit coupling, a narrow gap in r²SCAN+rVV10 of a compound of Sb, Te, Hg or Tl can be too wide as well as too narrow."], "caution": "Some of these results are doubtful; see the notes after them.", "structure": {"cell": {"a": 8.106, "b": 4.165, "c": 9.969, "beta": 103.43}, "sites": [["Ca", "2e", 0.2106, 0.25, 0.2807], ["Au", "2e", 0.0911, 0.25, 0.588], ["Sc", "2e", 0.6794, 0.25, 0.1732], ["Te", "2e", 0.0784, 0.25, 0.8592], ["Te", "2e", 0.5818, 0.25, 0.8624], ["Te", "2e", 0.7008, 0.25, 0.4691]], "relaxed_in": "r²SCAN+rVV10", "starting_structure": "a calculated one from the Open Quantum Materials Database"}, "values": {"gap_slope_with_pressure_meV_per_GPa": -49.4, "gap_slope_with_log_volume_eV": 2.23, "least_direct_gap_slope_with_log_volume_eV": 2.77, "hydrostatic_bulk_modulus_GPa": 45.2}, "ground_state": {"method": "r²SCAN+rVV10", "program": "dft", "energy_above_hull_meV_per_atom": 40, "band_gap_eV": 0.16, "band_gap_with_spin_orbit_eV": 0.08, "magnetic_order": "none"}, "notes_on_the_results": {"notes": ["With 1% less and more volume (steps of 0.01 in ln V), and the shape and atoms relaxed, the pressure changes by +0.46 and −0.44 GPa, which is a bulk modulus of 45.2 GPa. Each 1% of volume changes a by 0.44%, b by 0.25% and c by 0.30%, and the angles too.", "The r²SCAN+rVV10 gap changes by −23 meV when squeezed and by +21 meV when stretched, so dE/d ln V is 2.23 eV and dE/dP is −49.4 meV per GPa.", "The least direct gap changes by −29 meV when squeezed and by +27 meV when stretched, so its dE/d ln V is 2.77 eV and its dE/dP is −61.2 meV per GPa.", "Spin–orbit coupling more than halves the gap in r²SCAN+rVV10, so these values, which leave it out, may be far off."]}, "run_times": {"this_property": ["r²SCAN+rVV10 relaxation in a fixed cell, 9 runs (12 atoms, 120 k-points): from 10 s (1 step) to 36 s (6 steps) on 16 vCPUs (AMD EPYC), summing to 3.4 min.", "r²SCAN+rVV10 single point with band energies, 3 runs (12 atoms, 84 k-points, bands at 142 k-points): 13 to 18 s each on 16 vCPUs (AMD EPYC), summing to 46 s.", "Together these used 66 vCPU-minutes."]}}